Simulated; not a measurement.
{"formula": "Fr2MnF6", "space_group": "Fm-3m", "property": "band gap", "method": {"name": "HSE06, without phonons or spin–orbit coupling, but for the values that name the coupling", "program": "dft", "known_error": "In our tests on 44 magnetic insulators of 3d metals, HSE06 missed the measured gap, mostly an edge of absorption, by 0.7 eV on average, and was usually too wide."}, "notes": ["The least direct gap is taken within one spin.", "Excitations within a partly filled d shell can absorb light far below this gap.", "That is with the moments along c, and is only an estimate, since a magnet's band edges may be other states in the two methods.", "The remaining notes are on the crystal's structure and ground state.", "Nearly all the compounds of Fr from which the hull is built are copies of like elements' compounds, so a missing competing phase is likelier than usual.", "r²SCAN+U can choose the wrong magnetic order, or give one to a crystal that really has none."], "caution": "The crystal's structure or ground state is in some doubt; see the notes after the results.", "values": {"band_gap_eV": 5.43, "gap_type": "indirect", "valence_top_at": "Γ", "conduction_bottom_at": "X", "least_direct_gap_eV": 5.63, "least_direct_gap_at": "Γ", "band_gap_with_spin_orbit_eV": 5.21, "sizes_of_the_largest_moments_within_atomic_spheres_μB": {"Mn": 2.54}}, "structure": {"cell": {"a": 9.151}, "sites": [["Fr", "8c", 0.25, 0.25, 0.25], ["Mn", "4a", 0, 0, 0], ["F", "24e", 0.1985, 0, 0]], "relaxed_in": "r²SCAN+U (U = 1.7 eV on Mn)", "starting_structure": "a guess, made by putting other elements into another crystal's structure, with its cell estimated from like compounds, by learned potentials and a fit to DFT's volumes"}, "ground_state": {"method": "r²SCAN+U", "program": "dft", "energy_above_hull_meV_per_atom": 0, "band_gap_eV": 3.9, "band_gap_with_spin_orbit_eV": 3.68, "magnetic_order": "ferromagnetic", "kind_of_order_is_decided_in_this_method": false}, "notes_on_the_results": {"notes": ["Both edges belong to the majority spin.", "The gap with spin–orbit coupling is HSE06's, less the 0.22 eV that the coupling takes from the gap in r²SCAN+U on this structure.", "The remaining notes are on the crystal's structure and ground state.", "The magnetic order is undecided, since the lowest states are too close to rank with confidence.", "The gap depends on the order: in r²SCAN+U and on the same k-points, another state, with opposed spins and no net moment, has a gap that is 0.12 eV wider."]}, "run_times": {"this_property": ["HSE06 single point with band energies (9 atoms, 3×3×3 k-mesh, bands at 3 k-points, spin-polarised): 18 s on 16 vCPUs (Intel Xeon)."]}}